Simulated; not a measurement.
{"molecule": "SiMe3(SH)", "what": "How trimethyl(sulfanyl)silane ionises, takes up an electron and breaks into ions, in the gas", "formula": "C3H10SSi", "ligands": {"Me": "methyl", "SH": "sulfanyl"}, "about": "Each species is calculated as one molecule in vacuum, in its lowest form found. Molecules are chosen to fill series, and some have never been made.", "series": ["The ions of Si(SH)X3, in the gas", "The ions of SiMe3X, in the gas", "The ions of SiMeₙ(SH), in the gas", "The ions of SiMe₄₋ₙ(SH)ₙ, in the gas", "Ions by the loss of X from Si(SH)X3, in the gas", "Ions by the loss of Me from SiMe3X, in the gas", "Ions by the loss of Me from SiMeₙ(SH), in the gas", "Ions by the loss of SH from Si(SH)X3, in the gas", "Ions by the loss of X from SiMe3X, in the gas", "Ions by the loss of SH from SiMeₙ(SH), in the gas"], "method": {"program": "PySCF 2.15.1, with density fitting. Our own code converges most of its orbitals, by direct minimisation, moves the atoms, and does some of its sums in a faster order.", "structures": "Relaxed in ωB97X-D3(BJ) and def2-TZVP (def2-SVP on C and H past 12 atoms), with core potentials beyond Kr, and with diffuse s and p functions for an anion. Differences of its forces gave the harmonic vibrations. Hirshfeld's charges and spins rest on spherical, spin-restricted Hartree–Fock atoms in their ground configurations, with fractional fillings.", "search": "A neutral's shapes, conformers and spins were searched with the learned potential OrbMol-v2, and then with DFT. Each ion was relaxed in its likely spins, first in def2-SVP, from the neutral's structure, from forms that the potential proposed and, with up to 8 atoms, from stretched and bent ones. It's the lowest form that any start reached, even if its bonds changed. Other isomers weren't searched for, and may lie lower.", "energies": "Differences of single points on those structures, with all electrons and scalar relativity (X2C), in x2c-TZVPPall with diffuse s, p and d functions (on H, x2c-TZVPall with a diffuse s). Each electronic state is the lowest found in ωB97X-D3(BJ), and the other methods start from it. Open shells are unrestricted, and so is a singlet where that was found to lower it. The main method is ωB97M-V, whose VV10 term is added after convergence, and B2GP-PLYP is a double hybrid. Each species has the spin that is lowest in ωB97M-V, unless all three other functionals put another lower. PBE0, and r²SCAN more so, tend to spread a hole or an extra electron too widely, which makes such ions too stable. An anion counts only if it holds its electron, in ωB97M-V and at its own structure, since the energy of one that doesn't depends on the basis.", "CCSD(T)": "On BHandHLYP's determinant of the same state, in x2c-QZVPPall with diffuse s to f functions (on H, x2c-TZVPPall with diffuse s and p). The empty orbitals are cut to the natural ones with fillings over about 10⁻⁴, and MP2 adds the rest. The valence is correlated, with the outer core of groups 1 to 12 and the filled d shell of groups 13 and 14. It isn't extrapolated to a complete basis.", "shared_terms": "Every method's value includes the same spin–orbit shift, from two-component X2C with Boettger's screening, in a split-valence basis, with 30% exact and 70% non-collinear Slater exchange, whose spin part is scaled where a transition metal's spin would otherwise change. In tests that scaling itself lowered a state by up to 0.14 eV (2% of an ionisation energy), and which states had it isn't recorded. The shift can also miss much of a degenerate level's lowering, which matters most in small radicals of heavy metals. Adiabatic values and thresholds are for 0 K, with the same unscaled zero-point energies. Vertical ones have none. An affinity is positive where the anion lies below the neutral.", "neutrals_whose_search_was_refined_in_PBE0-D3(BJ)_in_dft": ["SiMe3(SH)", "CH3", "SiMe3", "SH"]}, "checks_against_measurements": ["On 58 measured vertical ionisation energies of main-group molecules (all closed-shell, and mostly halides, hydrides and organics), ωB97M-V is off by a mean of 0.14 eV (1.3%), which passes the limit of 3% that was set beforehand, as do its trends. It had no case like this one, so this counts as unchecked.", "On 34 measured adiabatic ionisation energies of main-group molecules (mostly small hydrides, halides and alkyls, and none of Ga, In, Sn or Zn), ωB97M-V is off by a mean of 0.16 eV (1.6%), which passes the limit of 3% that was set beforehand, as do its trends. It had no case like this one, so this counts as unchecked.", "On 16 measured thresholds of dissociative ionisation (of halomethanes, three hydrides and three carbonyls), ωB97M-V is off by a mean of 0.25 eV (2.1%), which passes the limit of 3% that was set beforehand, as do its trends. It had no case like this one, so this counts as unchecked.", "Vertical affinities and the other thresholds have no check of their own."], "check_of_the_search": "120 of these molecules, of up to 25 atoms, were drawn at random and calculated again from other starts, with twice the search. Of 63 main-group ones, 59 kept their ionisation energies and adiabatic affinity within 0.05 eV (about 0.5% of an ionisation energy), and in 1 a value changed by over 0.2 eV or only one search found the ion. Of 57 with a transition metal, 54 kept their ionisation energies and adiabatic affinity within 0.05 eV (about 0.5% of an ionisation energy), and in none a value changed by over 0.2 eV or only one search found the ion.", "check_in_a_second_code": "Psi4 1.11 repeated ωB97M-V's single points for 56 small molecules drawn at random, from its own first guess and with no search for the electronic state. Of 99 adiabatic ionisation energies and affinities, 88 agree within 0.02 eV (about 0.2% of an ionisation energy, or 1% of an affinity), and 9 differ by over 0.1 eV. In 8 of those Psi4's total energies are the higher, as they would be if it stopped in a higher state. The median difference is 0.3 meV. ", "ionisation": {"vertical_ionisation_energy": {"eV": {"ωB97M-V": 9.29, "PBE0-D3(BJ)": 9.09, "r²SCAN-D4": 8.99, "B2GP-PLYP-D3(BJ)": 9.25, "CCSD(T)": 9.38}, "agreement": "They agree on its sign, and span 0.39 eV (4% of ωB97M-V's).", "of_which_eV": {"spin–orbit": 0.0}}, "adiabatic_ionisation_energy": {"eV": {"ωB97M-V": 8.98, "PBE0-D3(BJ)": 8.85, "r²SCAN-D4": 8.81, "B2GP-PLYP-D3(BJ)": 8.93, "CCSD(T)": 9.07}, "agreement": "They agree on its sign, and span 0.26 eV (3% of ωB97M-V's).", "of_which_eV": {"zero-point": -0.03, "spin–orbit": 0.0}}, "the_ion's_relaxation_from_the_neutral's_structure_in_ωB97M-V_eV": -0.28, "the_orbital_that_is_emptied_in_ωB97M-V": {"percent_on": {"S 3p": 84, "C 2p": 11}, "rms_radius_Å": 1.7, "without_that_electron_it_is_a": "doublet"}}, "attachment": {"notes": ["At the neutral's structure, SiMe3(SH)⁻ isn't bound in these calculations, so no vertical affinity is given.", "No form of SiMe3(SH)⁻ was found that holds its electron and lies less than 1 eV above SiMe3(SH), in ωB97X-D3(BJ) and without zero-point energy."]}, "breaking": {"a_threshold_is": "The least energy that an electron has to bring, for two parts at rest in their lowest forms. An ion can appear later than that, since no barrier or rate of breaking is calculated, and attachment happens only at the molecule's resonances, which aren't calculated either. A negative threshold means that the step gives out energy. To break a bond into neutrals or an ion pair, an electron usually has to excite the molecule first, which can take several eV more than the energy given. Only the breaks that are listed were calculated, and another, such as one within a ligand or the loss of H2 or HX, may need less.", "breaks": [{"parts": [{"species": "SiMe2(SH)", "name": "dimethyl(sulfanyl)silicon", "spins": {"SiMe2(SH)": "doublet", "SiMe2(SH)⁺": "singlet", "SiMe2(SH)⁻": "singlet"}, "in_ωB97M-V_eV": {"adiabatic ionisation energy": 6.15, "adiabatic electron affinity": 1.47}}, {"species": "CH3", "name": "methyl radical", "spins": {"CH3": "doublet", "CH3⁺": "singlet", "CH3⁻": "singlet"}, "in_ωB97M-V_eV": {"adiabatic ionisation energy": 9.74, "adiabatic electron affinity": 0.05}}], "thresholds": [{"bond dissociation energy at 0 K": "SiMe3(SH) → SiMe2(SH) + CH3", "eV": {"ωB97M-V": 3.95, "PBE0-D3(BJ)": 3.72, "r²SCAN-D4": 3.54, "B2GP-PLYP-D3(BJ)": 3.78, "CCSD(T)": 3.88}, "agreement": "They agree on its sign, and span 0.41 eV (10% of ωB97M-V's).", "of_which_eV": {"zero-point": -0.21, "spin–orbit": 0.0}}, {"dissociative ionisation": "e⁻ + SiMe3(SH) → SiMe2(SH)⁺ + CH3 + 2 e⁻", "eV": {"ωB97M-V": 10.1, "PBE0-D3(BJ)": 10.05, "r²SCAN-D4": 9.91, "B2GP-PLYP-D3(BJ)": 10.01, "CCSD(T)": 10.18}, "agreement": "They agree on its sign, and span 0.27 eV (3% of ωB97M-V's).", "of_which_eV": {"zero-point": -0.2, "spin–orbit": 0.0}, "dissociation_energy_of_SiMe3(SH)⁺_into_these_in_ωB97M-V_eV": 1.12}, {"dissociative ionisation": "e⁻ + SiMe3(SH) → SiMe2(SH) + CH3⁺ + 2 e⁻", "eV": {"ωB97M-V": 13.68, "PBE0-D3(BJ)": 13.71, "r²SCAN-D4": 13.69, "B2GP-PLYP-D3(BJ)": 13.55, "CCSD(T)": 13.68}, "agreement": "They agree on its sign, and span 0.16 eV (1% of ωB97M-V's).", "of_which_eV": {"zero-point": -0.17, "spin–orbit": 0.0}, "dissociation_energy_of_SiMe3(SH)⁺_into_these_in_ωB97M-V_eV": 4.7}, {"dissociative attachment": "e⁻ + SiMe3(SH) → SiMe2(SH)⁻ + CH3", "eV": {"ωB97M-V": 2.47, "PBE0-D3(BJ)": 2.46, "r²SCAN-D4": 2.33, "B2GP-PLYP-D3(BJ)": 2.46, "CCSD(T)": 2.42}, "agreement": "They agree on its sign, and span 0.14 eV (6% of ωB97M-V's).", "of_which_eV": {"zero-point": -0.26, "spin–orbit": 0.0}}, {"dissociative attachment": "e⁻ + SiMe3(SH) → SiMe2(SH) + CH3⁻", "eV": {"ωB97M-V": 3.9, "PBE0-D3(BJ)": 3.79, "r²SCAN-D4": 3.67, "B2GP-PLYP-D3(BJ)": 3.82, "CCSD(T)": 3.82}, "agreement": "They agree on its sign, and span 0.23 eV (6% of ωB97M-V's).", "of_which_eV": {"zero-point": -0.24, "spin–orbit": 0.0}}, {"ion pair": "e⁻ + SiMe3(SH) → SiMe2(SH)⁺ + CH3⁻ + e⁻", "eV": {"ωB97M-V": 10.05, "PBE0-D3(BJ)": 10.12, "r²SCAN-D4": 10.04, "B2GP-PLYP-D3(BJ)": 10.06, "CCSD(T)": 10.13}, "agreement": "They agree on its sign, and span 0.09 eV (1% of ωB97M-V's).", "of_which_eV": {"zero-point": -0.23, "spin–orbit": 0.0}}]}, {"parts": [{"species": "SiMe3", "name": "trimethylsilyl radical", "spins": {"SiMe3": "doublet", "SiMe3⁺": "singlet", "SiMe3⁻": "singlet"}, "in_ωB97M-V_eV": {"adiabatic ionisation energy": 6.05, "adiabatic electron affinity": 0.92}}, {"species": "SH", "name": "sulfanyl radical", "spins": {"SH": "doublet", "SH⁺": "triplet", "SH⁻": "singlet"}, "in_ωB97M-V_eV": {"adiabatic ionisation energy": 10.39, "adiabatic electron affinity": 2.27}}], "thresholds": [{"bond dissociation energy at 0 K": "SiMe3(SH) → SiMe3 + SH", "eV": {"ωB97M-V": 4.12, "PBE0-D3(BJ)": 3.94, "r²SCAN-D4": 3.87, "B2GP-PLYP-D3(BJ)": 3.98, "CCSD(T)": 4.04}, "agreement": "They agree on its sign, and span 0.25 eV (6% of ωB97M-V's).", "of_which_eV": {"zero-point": -0.13, "spin–orbit": -0.03}}, {"dissociative ionisation": "e⁻ + SiMe3(SH) → SiMe3⁺ + SH + 2 e⁻", "eV": {"ωB97M-V": 10.17, "PBE0-D3(BJ)": 10.18, "r²SCAN-D4": 10.17, "B2GP-PLYP-D3(BJ)": 10.15, "CCSD(T)": 10.29}, "agreement": "They agree on its sign, and span 0.14 eV (1% of ωB97M-V's).", "of_which_eV": {"zero-point": -0.15, "spin–orbit": -0.03}, "dissociation_energy_of_SiMe3(SH)⁺_into_these_in_ωB97M-V_eV": 1.18}, {"dissociative ionisation": "e⁻ + SiMe3(SH) → SiMe3 + SH⁺ + 2 e⁻", "eV": {"ωB97M-V": 14.5, "PBE0-D3(BJ)": 14.3, "r²SCAN-D4": 14.24, "B2GP-PLYP-D3(BJ)": 14.27, "CCSD(T)": 14.38}, "agreement": "They agree on its sign, and span 0.26 eV (2% of ωB97M-V's).", "of_which_eV": {"zero-point": -0.14, "spin–orbit": 0.0}, "dissociation_energy_of_SiMe3(SH)⁺_into_these_in_ωB97M-V_eV": 5.52}, {"dissociative attachment": "e⁻ + SiMe3(SH) → SiMe3⁻ + SH", "eV": {"ωB97M-V": 3.2, "PBE0-D3(BJ)": 3.23, "r²SCAN-D4": 3.19, "B2GP-PLYP-D3(BJ)": 3.21, "CCSD(T)": 3.12}, "agreement": "They agree on its sign, and span 0.11 eV (3% of ωB97M-V's).", "of_which_eV": {"zero-point": -0.19, "spin–orbit": -0.03}}, {"dissociative attachment": "e⁻ + SiMe3(SH) → SiMe3 + SH⁻", "eV": {"ωB97M-V": 1.85, "PBE0-D3(BJ)": 1.75, "r²SCAN-D4": 1.67, "B2GP-PLYP-D3(BJ)": 1.8, "CCSD(T)": 1.79}, "agreement": "They agree on its sign, and span 0.18 eV (10% of ωB97M-V's).", "of_which_eV": {"zero-point": -0.13, "spin–orbit": 0.0}}, {"ion pair": "e⁻ + SiMe3(SH) → SiMe3⁺ + SH⁻ + e⁻", "eV": {"ωB97M-V": 7.9, "PBE0-D3(BJ)": 7.99, "r²SCAN-D4": 7.96, "B2GP-PLYP-D3(BJ)": 7.97, "CCSD(T)": 8.04}, "agreement": "They agree on its sign, and span 0.14 eV (2% of ωB97M-V's).", "of_which_eV": {"zero-point": -0.15, "spin–orbit": 0.0}}]}], "notes": ["In ωB97M-V the lowest dissociative ionisation here is e⁻ + SiMe3(SH) → SiMe2(SH)⁺ + CH3 + 2 e⁻, at 10.10 eV. It's the lowest in the other methods too.", "In ωB97M-V the lowest dissociative attachment here is e⁻ + SiMe3(SH) → SiMe3 + SH⁻, at 1.85 eV. It's the lowest in the other methods too."]}, "structures": [{"species": "SiMe3(SH)", "spin": "singlet", "in_ωB97X-D3(BJ)": {"parts": [{"part": "Si", "count": 1, "Hirshfeld_charge_e": 0.36}, {"part": "Me", "count": 3, "distances_Å": {"Si–C": 1.866}, "Hirshfeld_charge_e": -0.07}, {"part": "SH", "count": 1, "distances_Å": {"Si–S": 2.151}, "Hirshfeld_charge_e": -0.12}], "angles_degrees": {"C–Si–C": [110, 111], "C–Si–S": [105, 110]}, "zero_point_energy_eV": 3.301, "atoms_Å": "Si 0.000 0.000 0.000; C -1.676 0.574 -0.585; H -2.420 0.513 0.224; H -2.033 -0.039 -1.427; H -1.625 1.622 -0.923; C 0.591 1.016 1.451; H -0.138 0.984 2.275; H 0.735 2.069 1.154; H 1.553 0.639 1.833; C 1.255 0.070 -1.380; H 2.229 -0.325 -1.050; H 0.922 -0.526 -2.244; H 1.408 1.110 -1.714; S -0.304 -2.040 0.611; H 0.972 -2.244 0.976"}}, {"species": "SiMe3(SH)⁺", "spin": "doublet", "⟨S²⟩_in_ωB97M-V": 0.75, "starts_relaxed": {"by the learned potential": 24, "by DFT": 2}, "in_ωB97X-D3(BJ)": {"parts": [{"part": "Si", "count": 1, "Hirshfeld_charge_e": 0.45, "Hirshfeld_spin": 0.03}, {"part": "Me", "count": 2, "distances_Å": {"Si–C": 1.849}, "Hirshfeld_charge_e": 0.03, "Hirshfeld_spin": 0.03}, {"part": "Me", "count": 1, "distances_Å": {"Si–C": 1.842}, "Hirshfeld_charge_e": 0.02, "Hirshfeld_spin": 0.0}, {"part": "SH", "count": 1, "distances_Å": {"Si–S": 2.309}, "Hirshfeld_charge_e": 0.48, "Hirshfeld_spin": 0.91}], "angles_degrees": {"C–Si–C": [116], "C–Si–S": [101, 102]}, "zero_point_energy_eV": 3.272, "atoms_Å": "Si 0.000 0.000 0.000; C -1.790 0.245 -0.395; H -2.443 0.087 0.476; H -2.130 -0.388 -1.228; H -1.907 1.297 -0.711; C 0.593 0.789 1.563; H -0.092 0.626 2.408; H 0.638 1.877 1.378; H 1.605 0.462 1.843; C 1.163 0.039 -1.428; H 2.179 -0.273 -1.144; H 0.814 -0.586 -2.264; H 1.227 1.077 -1.796; S 0.027 -2.238 0.566; H -0.819 -2.132 1.616"}}], "run_times": ["ωB97X-D3(BJ) relaxations of a neutral species, with its vibrations, and its single points in four functionals and with spin–orbit coupling, and its ions at that structure, its Hartree–Fock orbitals and its dipole in small fields, in PySCF, 5 runs (2 to 15 atoms): 35 to 766 s each on 4 vCPUs (AMD EPYC).", "CCSD(T) in a quadruple-zeta basis, in PySCF, 9 runs (11 to 15 atoms): 69 to 1,005 s each on 8 vCPUs (AMD EPYC).", "search over the ions' shapes, conformers and spins, with the learned potential OrbMol-v2, 4 runs (4 to 15 atoms): 24 to 48 s each on 4 vCPUs (AMD EPYC).", "ωB97X-D3(BJ) relaxations of a cation, with its vibrations, and its single points in four functionals and with spin–orbit coupling, in PySCF, 5 runs (2 to 15 atoms): 17 to 600 s each on 4 vCPUs (AMD EPYC).", "ωB97X-D3(BJ) relaxations of an anion, in PySCF (15 atoms): 332 s on 4 vCPUs (AMD EPYC).", "search over shapes, conformers and spins, with the learned potential OrbMol-v2 (11 atoms): 26 s on 4 vCPUs (AMD EPYC).", "ωB97X-D3(BJ) relaxations of an anion, with its vibrations, and its single points in four functionals and with spin–orbit coupling, in PySCF, 4 runs (2 to 13 atoms): 28 to 653 s each on 4 vCPUs (AMD EPYC).", "CCSD(T) in a quadruple-zeta basis, in PySCF, 6 runs (2 to 4 atoms): 8 to 18 s each on 4 vCPUs (AMD EPYC)."]}